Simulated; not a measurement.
{"formula": "HgIn2ThBr6", "space_group": "P1", "property": "relaxed structure and formation energy", "method": {"name": "r²SCAN+rVV10", "program": "our DFT code"}, "notes": ["The values with spin–orbit coupling rest on a further run, with no atom moved. All the others leave it out. In our tests on ThN and ThTe, the coupling raised the formation energy by 0.01 eV per atom in our DFT code, but by 0.06 and 0.03 in VASP.", "The hull is built from a list of measured and predicted phases of these elements, in the same method. Most of those were relaxed by a learned potential and then loosely by DFT, which in a few left the potential's cell as it was.", "In our tests the cohesive energies of Th to Cm missed by up to 1 eV per atom.", "A label such as In1 counts that element's sites, in the structure's order.", "Our list of phases has no other structure of this formula, so none was compared.", "Thorium has no stable isotope, so this crystal is radioactive."], "caution": "Some of these results are doubtful; see the notes after them.", "values": {"formation_energy_eV_per_atom": -1.238, "energy_above_hull_meV_per_atom": 49, "cohesive_energy_eV_per_atom": 3.37, "band_gap_eV": 0.0, "states_at_fermi_level_per_eV_per_atom": 0.02, "unenhanced_sommerfeld_coefficient_mJ_per_K2_per_mol_of_atoms": 0.06, "density_g_per_cm3": 5.7, "volume_Å3_per_atom": 33.28, "magnetic_order": "none", "formation_energy_with_spin_orbit_eV_per_atom": -1.233, "band_gap_with_spin_orbit_eV": 0.0, "states_at_fermi_level_with_spin_orbit_per_eV_per_atom": 0.02, "dimensions_of_bonding": 3, "is_polar": true, "nearest_neighbours_Å": {"Hg–In": 2.76, "Th–Br": 2.8}, "neighbours": {"Hg": "2 In at 2.76 and 2.77 Å (160° apart)", "In1": "1 Hg at 2.76 Å, 1 In at 2.92 Å and 3 Br (1 at 3.02, 1 at 3.04 and 1 at 3.14 Å) [InBr₃, with angles of 76, 77 and 140°]", "In2": "1 Hg at 2.77 Å, 1 In at 2.92 Å and 2 Br at 3.05 Å [3 more Br at 3.62 to 3.66 Å]", "Th": "6 Br at 2.80 to 2.87 Å [ThBr₆ octahedron, angles 84 to 95°]", "Br1, Br3, Br4, Br5 and Br6": "1 Th at 2.84 to 2.87 Å and 1 In at 3.02 to 3.14 Å", "Br2": "1 Th at 2.80 Å"}, "lowest_mixture_of_other_formulas": [{"formula": "In2ThBr6", "space_group": "C2/c", "share_of_atoms": 0.9, "formation_energy_eV_per_atom": -1.43, "structure_is_from": "the Materials Project"}, {"formula": "Hg", "share_of_atoms": 0.1}], "energy_above_that_mixture_meV_per_atom": 49}, "structure": {"cell": {"a": 7.486, "b": 7.054, "c": 9.402, "alpha": 112.21, "beta": 122.93, "gamma": 100.81}, "sites": [["Hg", "1a", 0, 0, 0], ["In", "1a", 0.5994, 0.0077, 0.7136], ["In", "1a", 0.3248, 1.0038, 0.3417], ["Th", "1a", 1.2383, 0.4954, 0.7683], ["Br", "1a", 0.2972, 0.5427, 0.1079], ["Br", "1a", -0.0002, -0.0005, 0.524], ["Br", "1a", 0.2125, 0.4948, 0.4536], ["Br", "1a", 0.4905, -0.0011, -0.009], ["Br", "1a", 0.6997, 0.5062, -0.0391], ["Br", "1a", 0.7713, 0.4667, 0.5656]], "relaxed_in": "r²SCAN+rVV10", "before_relaxation": {"source": "a calculated one from the Alexandria database", "space_group": "P1", "cell": {"a": 8.141, "b": 8.223, "c": 8.995, "alpha": 90.33, "beta": 116.86, "gamma": 119.6}, "sites": [["Hg", "1a", 0, 0, 0], ["In", "1a", 0.6327, 0.3135, 0.9471], ["In", "1a", 0.6872, 0.8441, 0.5293], ["Th", "1a", 0.9966, 0.4967, 0.4949], ["Br", "1a", 0.1583, 0.484, 0.274], ["Br", "1a", 0.17, 0.298, 0.7042], ["Br", "1a", 0.4019, 0.8689, 0.7009], ["Br", "1a", 0.6059, 0.1188, 0.2718], ["Br", "1a", 0.7847, 0.664, 0.2693], ["Br", "1a", 0.8248, 0.5319, 0.6992]]}}, "notes_on_the_results": {"notes": ["DFT reaches this structure both by itself and after a learned potential has taken the relaxation's first steps. No distortion of lower symmetry was looked for, except any that an order of spins or orbitals brings, so the crystal may be unstable against one.", "The states at the Fermi level are averaged over about 0.1 eV. Its bands overlap so little that this average may be what gives it most of them, so they and the Sommerfeld coefficient are only rough.", "The crystal's relaxation moved far from the starting structure.", "Through its 3 Br, In1 shares an edge with 1 Th, and a corner with 1 Th. Through its 2 Br, In2 shares corners with 2 Th. Through its 6 Br, Th shares an edge with 1 In, and corners with 3 In. That count leaves out Hg.", "The formation energy is relative to solid Hg, fcc In, fcc Th and solid Br₂.", "No moments survive from a start with parallel spins.", "Any gap is under 0.05 eV, as the valence and conduction bands touch or nearly do. They are at most 0.02 eV apart.", "With spin–orbit coupling any gap is at most 0.04 eV.", "Its bands, in r²SCAN+rVV10, touch or overlap only slightly, and that functional can close a real gap."], "on_the_method": {"known_error": "On compounds with a large volume per atom in our tests, it missed measured formation enthalpies by 0.06 eV per atom and volumes by 1.7% on average. Its competing phases and elements may have used any of our builds. Put on one zero, their energies agreed within 0.13 meV per atom in nine of ten, but about one magnetic run in fifty ended in another state."}}, "run_times": {"relaxation_and_ground_state": ["The learned potential PET-MAD, first guess at the structure, which DFT may not use (10 atoms): 16 s on 4 vCPUs (AMD EPYC).", "Our DFT code, r²SCAN+rVV10 single point, 3 runs (10 atoms): from 12 s (3×3×3 k-mesh, spin-polarised) to 30 s (150 k-points) on 16 vCPUs (Intel Xeon), summing to 56 s.", "Our DFT code, r²SCAN+rVV10 relaxation, 4 runs (10 atoms): from 5 s (3×3×3 k-mesh, 2 steps) to 57 s (3×3×3 k-mesh, 25 steps) on 16 vCPUs, summing to 1.8 min.", "Our DFT code, r²SCAN+rVV10 single point with band energies, 2 runs (10 atoms, 96 k-points): 14 s (bands at 37 k-points) and 41 s (bands at 240 k-points) on 16 vCPUs (Intel Xeon).", "Our DFT code, r²SCAN+rVV10 single point with density of states (10 atoms, 60 k-points, 480-point k-mesh for the density of states): 49 s on 16 vCPUs (Intel Xeon).", "Our DFT code, r²SCAN+rVV10+SOC single point with density of states (10 atoms, 60 k-points, 480-point k-mesh for the density of states): 5.7 min on 16 vCPUs (Intel Xeon).", "Our DFT code, r²SCAN+rVV10+SOC single point with band energies, 2 runs (10 atoms, 60 k-points): 42 s (bands at 12 k-points) and 1.7 min (with a search for the band edges over many further k-points) on 16 vCPUs (Intel Xeon).", "Together these used 3.4 vCPU-hours."]}}